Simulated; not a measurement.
{"formula": "MgSiO3", "space_group": "P2_1/c", "property": "point defect", "of": {"defect": "Mg vacancy", "site": ["Mg", "4e", 0.2441, 0.0127, 0.4573]}, "method": {"name": "r²SCAN supercell at one k-point, searched from several starting structures in PBEsol, corrected for its size, and set against HSE06's band edges, with the energies of the states that are stable or nearly so from a larger supercell of 160 atoms", "program": "VASP 6.6.1, with our DFT code for the band edges and the permittivity, and pydefect 0.10.1 for the correction", "known_error": "This sort of defect wasn't checked systematically, but donors' levels deeper than 0.1 eV were 0.4 eV from measured ones on average, and anion vacancies' 0.6 eV, and localised holes were up to 0.8 eV too deep; formation energies were 0.5 eV off for Schottky and Frenkel pairs, nearly all in halides, and a like calculation of neutral oxygen vacancies was 0.8 eV off; those tests had no larger supercell."}, "notes": ["Only the nearest neighbours are listed, so longer bonds may be left out. An element's sites are numbered in the order in which the structure lists them. HSE06 often makes so wide a gap too narrow, by a few tenths of an eV or, in the widest, by over 2 eV, so levels may lie further from one edge or both than is given, and one just inside the true gap may be missed. The edges' error also passes into the formation energies of charged states, and of those with a shallow or localised carrier.", "The remaining notes are on the crystal's structure and ground state.", "The gap in r²SCAN is typically 20 to 30% too narrow, by our tests."], "caution": "Some of these results are doubtful; see the notes after them.", "values": {"host_band_gap_eV": 6.72, "stable_charges": null, "transition_levels": [{"charges": "0/-1", "above_valence_band_eV": null, "below_conduction_band_eV": null}, {"charges": "-1/-2", "above_valence_band_eV": 2.87, "below_conduction_band_eV": 3.85, "kind": "hole localised at the defect"}], "formation_energy_with_fermi_level_at_valence_band_top_eV": {"+3": 4.01, "0": null, "-1": 5.17, "-2": 8.04}, "formation_energy_with_fermi_level_in_mid_gap_eV": 1.32, "growth_for_these_energies": {"favours_the_defect": "most", "chemical_potentials_from_elements_at_0_K_eV": {"Mg": -5.18}, "in_equilibrium_with": ["O₂ gas at 1000 K and 1 bar", "solid SiO₂ from the Materials Project"]}, "opposite_growth": {"chemical_potentials_from_elements_at_0_K_eV": {"Mg": -1.64}, "in_equilibrium_with": ["elemental Si", "solid Mg₂SiO₄ from the Materials Project"], "adds_to_formation_energy_eV": 3.54}, "unpaired_electrons": {"-1": 1, "-2": 0}, "capture_of_a_carrier": {"charge_before": -1, "captures": "electron", "zero_phonon_line_eV": 3.85, "relaxation_energy_eV": 1.42, "mean_phonon_energy_meV": 86, "huang_rhys_factor": 16.4, "classical_barrier_to_nonradiative_capture_eV": 1.04, "emission_peak_if_radiative_eV": 2.43, "emission_width_at_300_K_eV": 0.85}}, "structure": {"cell": {"a": 9.375, "b": 8.81, "c": 5.166, "beta": 103.28}, "sites": [["Mg", "4e", 0.2441, 0.0127, 0.4573], ["Mg", "4e", 0.2489, 0.6536, 0.4652], ["Si", "4e", 0.0536, 0.1629, 0.825], ["Si", "4e", 0.4567, 0.159, 0.2527], ["O", "4e", 0.1057, 0.193, 0.1543], ["O", "4e", 0.1239, 0.6604, 0.7474], ["O", "4e", 0.1344, 0.0176, 0.7447], ["O", "4e", 0.3665, 0.6604, 0.1797], ["O", "4e", 0.3769, 0.5009, 0.6979], ["O", "4e", 0.3938, 0.2185, 0.5115]], "relaxed_in": "r²SCAN", "starting_structure": "a measured one from the Crystallography Open Database"}, "ground_state": {"method": "r²SCAN", "program": "our DFT code", "energy_above_hull_meV_per_atom": 0, "magnetic_order": "none"}, "notes_on_the_results": {"notes": ["Charges from +4 to −2 were calculated, in a supercell of 80 atoms whose images lie 9.6 Å apart. There, at one mean-value k-point, away from Γ, VASP relaxed 103 defect structures with PBEsol, and then, with r²SCAN, the best at each charge that the defect held. A relaxation stops, often at its first step in the second functional, once it is predicted to gain under 4 meV more in the first or 8 meV in the second, and that gain is counted. One that runs out of steps may have up to 50 meV left. The size correction (after Kumagai and Oba) uses a static permittivity of 6.0 to 7.5 by axis. Each of two sites of Mg had its own search through the charges. The numbers here are for the site Mg1, on which the defect costs least in r²SCAN, to within 0.1 eV, in mid-gap.", "Aligned by the mean electrostatic potential, HSE06's valence-band top lies 0.88 eV below r²SCAN's, and its conduction-band bottom 0.22 eV above r²SCAN's, whose gap is 5.63 eV with the supercell's settings. Unless it is said below, a deep level stays put while those edges move, so its depth changes by that edge's shift.", "With r²SCAN, VASP also relaxed the states that are stable or nearly so in a larger supercell, of 160 atoms whose images lie 12.3 Å apart, and corrected them likewise. That changed their energies by +0.54 eV at +3, +0.55 eV at +2, +0.15 eV at +1, +0.01 eV at −1 with the hole trapped and +0.01 eV at −2. The results include those changes, while the structures, the relaxation that follows a capture and any other state's energy are the first cell's. Counting from the valence-band top, the first cell alone gave (+3/−1) unsettled at 0.42 eV; (−1/−2) at 2.88 eV.", "The level (0/−1) isn't given: a further hole may well be held like the one before it, but this method can't show how deeply. At the level (−1/−2) the hole is localised on a single O (one with 1 Mg and 1 Si neighbours). Its energy is taken from the orbital that it empties, in the distorted cell with that orbital filled, since r²SCAN would spread it out, and moves with the valence-band top from r²SCAN to HSE06.", "At a charge of −2, its 6 nearest O (at first 1.99 to 2.39 Å away) move by 0.1 to 0.3 Å outwards. At a charge of +3, with one unpaired electron and 83% of the atoms' spin on three O, one O atom nearby moves 1.9 Å, into the empty site, and then has 1 O at 1.24 Å, while one other O atom moves 1.0 Å away from the site. At a charge of −1 the defect has the localised hole. 85% of its orbital is on one O. The O's bond to Si, of 1.56 Å, lengthens by 0.10 Å, and its bond to Mg, of 1.93 Å, lengthens by 0.14 Å. The angle between those two bonds opens from 147° to 157°.", "At a charge of −1 the defect can capture an electron from the conduction-band bottom, which frees 3.85 eV. The atoms then move, by 1.7 amu^½ Å in mass-weighted distance, and give 1.42 eV to phonons, so the emission peaks at 2.43 eV. Of that relaxation, 0.45 eV is the correction for the cell's size, mostly for the ions' polarisation beyond it. The motion and its forces are only those within the cell. By the forces that set off that motion, the phonons' mean energy is 86 meV, and so the Huang–Rhys factor is 16. That makes the band 0.82 eV wide at half its height in the cold, and 0.85 eV at 300 K. The two states' parabolas cross 1.0 eV up, which is the classical barrier to capture without light. Any error in HSE06's gap passes into these energies. Stiff modes rule the phonons' mean energy, so the Huang–Rhys factor is a lower bound. The electron is taken from its band's edge, though by this method it first traps itself in this crystal, by 0.41 eV, which would lower the zero-phonon line by as much. In our tests in GaN, this method's emission peaks were 0.15 to 0.9 eV too low.", "At a charge of 0 at least one starting structure didn't settle, or rearranged the whole cell, and is left out. At a charge of 0 or above, the vacancy's holes can bond the anions around it in many ways. So further starting structures brought those anions together, or moved one towards the empty site. The most promising new structures, if any, were also relaxed in r²SCAN, and count where it finds them clearly lower. A still lower one isn't ruled out.", "The levels on the other site are only for information, and are from r²SCAN's energies in the first supercell, counted from HSE06's valence-band top. On Mg2 it costs 0.93 eV more in mid-gap, and has (+2/+1) at 0.69 eV; (+1/0) at 0.87 eV; (0/−1) at 1.09 eV; (−1/−2) at 2.13 eV.", "These further numbers aren't settled. A state at a charge of 0 isn't counted, since this method can't put a further, loosely held hole on the same footing as the trapped first one. If it is counted, then by r²SCAN's own states, at +4, +3, +2, +1, 0, −1 and −2, without the trapped one, (+1/0) lies 0.49 eV above the valence-band top, and (0/−1) lies 0.89 eV above the valence-band top.", "With the Fermi level at the valence-band top, Si on Mg's site and a distant vacancy of Si together cost 1.6 eV less, so there this vacancy may turn into such a pair. By this method a hole also traps itself in the perfect crystal, by 1.08 eV, so no more than the rest of its depth binds it to the defect. Whether a charge more positive than 0 is stable isn't known, since that turns on an energy that this method can't give.", "These numbers aren't settled, and are only for information. The charges that came out stable are +3, −1 and −2. With the Fermi level at the valence-band top, the formation energy came out at 4.55 eV at a charge of +2, 4.65 eV at +1 and 4.92 eV or less at 0. A bound isn't a run's energy, but that of the next charge with a weakly bound carrier added. Counted from the valence-band top, the runs put the level (+3/−1) at 0.29 eV.", "O₂ is taken as no richer than at 1000 K and 1 bar, and all else is at 0 K. With the Fermi level less than 2.70 eV below the conduction-band bottom its energy is below zero, so it would form until it had pushed the Fermi level back."]}, "run_times": {"this_property": ["Our DFT code, r²SCAN single point (40 atoms, 24 k-points): 24 s on 4 vCPUs (Intel Xeon 6975P-C).", "Our DFT code, HSE06 single point with band energies (40 atoms, 16 k-points, bands at 4 k-points): 3.5 min on 16 vCPUs (AMD EPYC).", "Our DFT code, r²SCAN single point with band energies (40 atoms, 54 k-points, bands at 4 k-points): 43 s on 4 vCPUs (AMD EPYC 7R13).", "Our DFT code, r²SCAN DFPT Γ-point phonons, permittivity and Born charges with their ground state (40 atoms, 24 k-points, further k-points of its own for the field's response): 2.1 min on 16 vCPUs (AMD EPYC).", "pydefect, finite-size charge corrections, 85 runs: 1 to 4 s each on 4 vCPUs, summing to 3.2 min.", "Its runs, timed or not, include those on the perfect crystal, and any on an element, but not those behind its hull of competing phases."]}}